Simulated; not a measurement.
{"formula": "Ce5YN6", "space_group": "C2/m", "property": "relaxed structure and formation energy", "method": {"name": "r²SCAN", "program": "dft", "known_error": "On compounds other than oxides and halides in our tests, it missed measured formation enthalpies by 0.06 eV per atom and volumes by 1.6% on average. Its competing phases and elements may have used any of our builds. Put on one zero, their energies agreed within 0.13 meV per atom in nine of ten, but about one magnetic run in fifty ended in another state."}, "notes": ["A learned potential took the relaxation's first steps, and DFT finished it. No distortion of lower symmetry was looked for, except any that an order of spins or orbitals brings, so the crystal may be unstable against one.", "The hull is built from a list of measured and predicted phases of these elements, in the same method. Most of those were relaxed by a learned potential and then loosely by DFT, which in a few left the potential's cell as it was.", "In our tests the cohesive energies of 22 transition metals missed by 0.4 eV per atom on average, and a compound carries its elements' errors in proportion.", "The states at the Fermi level are averaged over about 0.1 eV.", "A label such as Ce1 counts that element's sites, in the structure's order.", "The formation energy is relative to fcc Ce, hcp Y (ferromagnetic in r²SCAN, unlike the real metal; the moments lower that metal by about 40 meV per Y atom) and N₂ molecules.", "Our list of phases has no other structure of this formula, so none was compared.", "r²SCAN leaves the 4f electron of trivalent Ce at the Fermi level, which can make an insulator a metal. A partly filled 4f shell has several states in r²SCAN, and a calculation can end in one that is up to 0.1 eV per atom above the lowest.", "r²SCAN can give a metal moments that are too large, or that the real one lacks, and can choose the wrong order.", "The moment on Ce is the spin alone, without the orbital moment, which opposes the spin and is usually larger."], "caution": "Some of these results are doubtful; see the notes after them.", "values": {"formation_energy_eV_per_atom": -1.731, "energy_above_hull_meV_per_atom": 12, "cohesive_energy_eV_per_atom": 6.12, "band_gap_eV": 0.0, "states_at_fermi_level_per_eV_per_atom": 0.87, "unenhanced_sommerfeld_coefficient_mJ_per_K2_per_mol_of_atoms": 2.06, "density_g_per_cm3": 7.52, "volume_Å3_per_atom": 16.08, "magnetic_order": "ferromagnetic", "kind_of_order_is_decided_in_this_method": false, "net_moment_μB_per_formula_unit": 3.34, "dimensions_of_bonding": 3, "is_polar": false, "nearest_neighbours_Å": {"Y–N": 2.49, "Ce–N": 2.51}, "neighbours": {"Ce1": "6 N (4 at 2.52 and 2 at 2.55 Å), 10 Ce (8 at 3.57 and 2 at 3.58 Å) and 2 Y at 3.57 Å [CeN₆ octahedron]", "Ce2": "6 N (2 at 2.51, 2 at 2.52 and 2 at 2.56 Å), 10 Ce (1 at 3.56, 6 at 3.57 and 3 at 3.58 Å) and 2 Y at 3.57 Å [CeN₆ octahedron]", "Ce3": "6 N (4 at 2.52 and 2 at 2.53 Å), 9 Ce at 3.57 Å and 3 Y at 3.57 Å [CeN₆ octahedron]", "Y": "6 N (4 at 2.49 and 2 at 2.50 Å) and 12 Ce at 3.57 Å [YN₆ octahedron]", "N1": "1 Y at 2.50 Å and 5 Ce (2 at 2.51, 2 at 2.53 and 1 at 2.55 Å)", "N2": "1 Y at 2.49 Å and 5 Ce (4 at 2.52 and 1 at 2.56 Å)"}, "lowest_mixture_of_other_formulas": [{"formula": "CeN", "space_group": "Fm-3m", "share_of_atoms": 0.833, "formation_energy_eV_per_atom": -1.7, "structure_is_from": "the Materials Project"}, {"formula": "YN", "space_group": "Fm-3m", "share_of_atoms": 0.167, "formation_energy_eV_per_atom": -1.959, "structure_is_from": "the Materials Project"}], "energy_above_that_mixture_meV_per_atom": 12}, "structure": {"cell": {"a": 6.184, "b": 10.709, "c": 6.18, "beta": 109.48}, "sites": [["Ce", "2a", 0, 0, 0], ["Ce", "4g", 0, 0.3339, 0], ["Ce", "4h", 0, 0.1667, 0.5], ["Y", "2d", 0, 0.5, 0.5], ["N", "4i", 0.2542, 0, 0.749], ["N", "8j", 0.2469, 0.3353, 0.7469]], "relaxed_in": "r²SCAN", "before_relaxation": {"source": "a calculated one from the Alexandria database", "space_group": "C2/m", "cell": {"a": 6.156, "b": 10.662, "c": 6.156, "beta": 109.44}, "sites": [["Ce", "2a", 0, 0, 0], ["Ce", "4g", 0, 0.3335, 0], ["Ce", "4h", 0, 0.1667, 0.5], ["Y", "2d", 0, 0.5, 0.5], ["N", "4i", 0.2516, 0, 0.7499], ["N", "8j", 0.2487, 0.3339, 0.7478]]}}, "notes_on_the_results": {"notes": ["Through their 6 N, Ce1 and Ce2 each share edges with 10 Ce and 2 Y, and corners with 4 Ce (Ce–N–Ce 179°) and 2 Y. Through its 6 N, Ce3 shares edges with 9 Ce and 3 Y, and corners with 6 Ce (Ce–N–Ce 179°). Through its 6 N, Y shares edges with 12 Ce, and corners with 6 Ce.", "The relaxed crystal is itself among the listed phases, one from Alexandria.", "The magnetic order is undecided, since the lowest states are too close to rank with confidence."]}, "run_times": {"relaxation_and_ground_state": ["The learned potential PET-MAD, first guess at the structure, which DFT may not use (12 atoms): 10 s on 4 vCPUs (Intel Xeon).", "r²SCAN single point, 2 runs (12 atoms): 19 s (192 k-points, light settings) and 24 s (60 k-points, spin-polarised) on 4 vCPUs (Intel Xeon).", "r²SCAN single point, 31 runs (spin-polarised): from 8 s (12 atoms, 192 k-points, light settings) to 2.6 min (24 atoms, 256 k-points) on 16 vCPUs, summing to 18 min.", "r²SCAN relaxation, 2 runs (spin-polarised): 15 s (12 atoms, 6×6×6 k-mesh, 5 steps) and 51 s (24 atoms, 256 k-points, 4 steps) on 16 vCPUs (AMD EPYC).", "r²SCAN single point with band energies (12 atoms, 8×8×8 k-mesh, bands at 306 k-points, spin-polarised): 66 s on 16 vCPUs (Intel Xeon).", "Together these used 5.4 vCPU-hours."]}}